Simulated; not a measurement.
{"material": "amorphous Ge₁₆Sb₁₃Te₄₂Se₂₉", "family": "selector and phase-change alloys", "design": {"base": "Te", "second": "Se", "second_percent": 29, "third": "Ge", "third_percent": 16, "fourth": "Sb", "fourth_percent": 13}, "nominal_atomic_percent": {"Ge": 16.0, "Sb": 13.0, "Se": 29.0, "Te": 42.0}, "method": "One cell of this glass, which learned potentials quenched from the melt and DFT then relaxed. One cell's values scatter about the glass's. The melts were cooled under a load, which was chosen to bring six trial glasses near their measured densities. So fast a quench leaves more disorder than a real glass has, and the composition may really crystallise or unmix. VASP then calculated the cells in r²SCAN+rVV10 at one k-point, without spin. A cell counts as relaxed if no force is over 0.15 eV/Å. A learned potential proposes how the ions follow a strain or a field, and directions in which it slides are pinned. That can leave one cell's modulus a fifth too high. The moduli are Voigt's averages, an upper bound. Neighbours are counted within 0.4 Å of the sum of their covalent radii but not across four-membered rings, and their means are over the atoms. The mean bond length averages each kind of bond's median. The formation energy is from the elements' crystals and molecules, whose runs had their own cutoff and k-meshes, with no correction. The electrons' responses are plain r²SCAN's. The spectrum is of independent electrons on a finer mesh, with the empty bands raised by HSE06's shift. Tauc's line is fitted where α is 100,000 to 400,000 per cm. The index is at 1550 nm, from that spectrum alone. The index leaves out the defects' absorption, below the Tauc gap or under 0.25 eV in r²SCAN. A nearly gapless cell's index can be a fifth from the others'.", "check_against_measurements": {"summary": "Against measurements on chalcogenide films and glasses, this method's mean error, and its root-mean-square error in a change, were: density 3% low and 4% (32 cases, and 1 with no value); Young's modulus 14% low and 20% (32 cases); index 7% high and 11% (18 cases); dielectric constant κ 4% high and 24% (8 cases, and 2 with no value); Tauc gap 22% low and 29% (27 cases). Over amorphous materials of all sorts, they were 1% high and 2% for 50 bond lengths, and 1% high and 13% for 53 coordination numbers. Between like materials the Tauc gap did no better than predicting no change. There were too few cases to judge dielectric constant κ. No formation energy or thermal conductivity was compared.", "properties": {"density": {"bar": "met", "least_change_taken_as_resolved": "10%"}, "Young's modulus": {"bar": "missed, with an error in a change of 20%, against a bar of 13% and 44% for predicting no change", "least_change_taken_as_resolved": "22%"}, "refractive index": {"bar": "missed, with an error in a change of 11%, against a bar of 3.5% and 22% for predicting no change", "least_change_taken_as_resolved": "13%"}, "mean bond length": {"bar": "missed, with an error in a change of 2.7% among films, against a bar of 2% and 22% for predicting no change", "least_change_taken_as_resolved": "4%"}, "mean coordination number": {"bar": "missed, with an error in a change of 13% (15% among films), against a bar of 10% and 69% for predicting no change", "least_change_taken_as_resolved": "17%"}}, "failed": {"Tauc gap, between like materials": "an error in a change of 29%, against a bar of 9% and 24% for predicting no change"}}, "atoms_in_the_cell": {"Ge": 16, "Sb": 12, "Se": 28, "Te": 41}, "density_g_per_cm3": 5.123, "youngs_modulus_gpa": 18.15, "mean_coordination": 2.557, "mean_bond_length_angstrom": 2.635, "formation_energy_ev_per_atom": -0.055, "bulk_modulus_gpa": 14.834, "shear_modulus_gpa": 7.002, "failures": [], "structure_from_the_learned_potential": {"cubic_cell_side_angstrom": 14.751, "positions_angstrom": {"Ge": [[5.633, 5.188, 7.778], [8.353, 11.937, 9.592], [1.854, 12.753, 12.131], [8.392, 11.492, 3.69], [2.185, 7.473, 4.503], [11.322, 10.191, 10.381], [9.403, 9.318, 11.619], [13.59, 8.868, 2.239], [4.142, 8.287, 1.391], [12.296, 12.048, 3.021], [9.832, 0.267, 10.913], [7.249, 4.348, 5.31], [11.38, 0.47, 4.346], [2.674, 9.597, 10.692], [11.924, 10.396, 14.189], [7.224, 8.748, 8.193]], "Sb": [[0.894, 13.402, 8.203], [13.366, 3.941, 2.103], [3.14, 0.972, 11.761], [6.275, 4.171, 11.84], [0.33, 4.657, 14.388], [4.265, 7.45, 12.698], [8.7, 2.018, 13.532], [11.867, 1.457, 7.801], [4.766, 1.505, 4.245], [8.918, 2.614, 2.795], [6.017, 4.795, 0.913], [0.828, 9.514, 7.258]], "Se": [[0.719, 0.013, 11.585], [9.811, 0.038, 2.653], [9.632, 2.623, 11.043], [6.438, 1.608, 12.238], [4.235, 6.926, 3.408], [10.819, 14.235, 6.441], [13.353, 14.079, 3.654], [2.44, 7.88, 14.534], [2.953, 10.459, 8.462], [7.989, 4.906, 7.524], [0.759, 10.771, 11.497], [4.626, 10.016, 11.878], [10.372, 11.252, 8.514], [2.132, 7.339, 10.876], [7.791, 2.042, 5.119], [14.063, 9.523, 14.75], [6.105, 7.757, 0.261], [14.176, 10.71, 3.575], [8.076, 14.274, 9.427], [10.65, 10.971, 4.403], [3.984, 13.29, 11.197], [8.144, 11.296, 11.867], [14.149, 11.706, 7.006], [11.534, 12.353, 0.792], [9.542, 14.27, 13.121], [2.273, 9.768, 5.022], [4.884, 4.514, 5.613], [6.523, 11.021, 8.388]], "Te": [[4.845, 7.627, 8.175], [12.28, 11.883, 12.085], [0.363, 6.799, 2.707], [8.23, 5.169, 13.812], [11.314, 6.957, 8.032], [1.937, 12.789, 14.737], [8.242, 7.45, 10.269], [5.503, 13.595, 3.743], [13.06, 8.418, 9.637], [3.035, 4.185, 2.421], [3.994, 4.285, 13.458], [2.904, 13.184, 6.151], [8.059, 5.613, 3.25], [5.628, 11.72, 0.278], [7.737, 13.394, 5.324], [14.53, 4.593, 6.061], [2.264, 2.392, 8.473], [6.896, 9.404, 4.248], [14.544, 0.984, 6.915], [13.719, 6.609, 12.843], [11.853, 4.992, 11.697], [6.574, 1.891, 1.308], [0.988, 3.818, 10.695], [1.752, 1.946, 1.445], [12.252, 14.6, 10.085], [13.375, 4.509, 9.383], [8.288, 11.959, 1.101], [11.136, 8.059, 2.681], [11.345, 5.684, 1.213], [12.733, 6.693, 5.66], [11.952, 2.042, 0.528], [2.171, 0.176, 3.676], [4.417, 0.588, 7.044], [1.974, 6.167, 6.774], [4.217, 10.71, 2.399], [11.717, 3.01, 4.714], [13.748, 2.506, 13.185], [8.709, 8.413, 6.056], [10.051, 8.567, 13.995], [3.612, 0.235, 14.591], [4.893, 3.181, 9.281]]}}, "structure_relaxed_by_dft": {"cubic_cell_side_angstrom": 14.832, "positions_angstrom": {"Ge": [[5.568, 5.331, 7.845], [8.415, 11.993, 9.605], [1.953, 13.081, 12.189], [8.506, 11.596, 3.716], [2.123, 7.448, 4.515], [11.343, 10.146, 10.465], [9.404, 9.393, 11.71], [13.624, 8.801, 2.261], [4.094, 8.343, 1.344], [12.415, 12.046, 2.98], [9.894, 0.168, 11.004], [7.255, 4.417, 5.444], [11.638, 0.426, 4.36], [2.744, 9.827, 10.811], [12.019, 10.373, 14.243], [7.249, 8.849, 8.256]], "Sb": [[0.943, 13.426, 8.305], [13.403, 3.789, 1.987], [2.767, 1.327, 11.341], [6.396, 4.131, 11.956], [0.274, 4.358, 14.369], [4.296, 7.569, 12.708], [8.726, 1.912, 13.644], [11.874, 1.305, 7.839], [4.98, 1.484, 4.232], [9.091, 2.836, 2.912], [6.006, 4.824, 1.011], [0.93, 9.588, 7.469]], "Se": [[0.514, 0.124, 11.702], [10.112, 0.204, 2.562], [9.729, 2.555, 11.202], [6.463, 1.542, 12.333], [4.206, 7.004, 3.395], [11.104, 14.088, 6.383], [13.556, 14.067, 3.576], [2.442, 7.861, 14.533], [2.995, 10.748, 8.59], [7.933, 5.017, 7.663], [0.894, 11.029, 11.704], [4.721, 10.096, 12.034], [10.408, 11.163, 8.557], [2.108, 7.596, 10.882], [7.892, 2.14, 5.212], [14.132, 9.463, 0.017], [6.08, 7.801, 0.244], [14.235, 10.652, 3.593], [8.164, 14.345, 9.455], [10.765, 10.936, 4.341], [3.846, 13.731, 10.919], [8.157, 11.386, 11.883], [14.295, 11.709, 7.07], [11.709, 12.352, 0.739], [9.577, 14.259, 13.217], [2.255, 9.709, 5.177], [4.877, 4.572, 5.688], [6.543, 11.128, 8.427]], "Te": [[4.84, 7.783, 8.246], [12.38, 11.841, 12.132], [0.399, 6.776, 2.617], [8.232, 5.134, 13.923], [11.147, 6.832, 8.066], [2.432, 13.24, 14.737], [8.257, 7.512, 10.342], [5.637, 13.589, 4.041], [12.868, 8.122, 9.844], [3.033, 4.285, 2.344], [4.128, 4.256, 13.651], [2.963, 13.374, 6.177], [8.17, 5.681, 3.422], [5.639, 12.116, 0.459], [8.085, 13.581, 5.36], [14.496, 4.57, 6.084], [2.355, 2.278, 8.317], [6.864, 9.63, 4.37], [14.592, 0.871, 6.985], [13.778, 6.589, 13.174], [12.067, 4.887, 11.81], [6.684, 1.934, 1.522], [1.116, 4.101, 10.417], [1.778, 1.949, 1.401], [12.251, 14.455, 10.114], [13.461, 4.409, 9.28], [8.335, 11.775, 1.115], [11.165, 7.982, 2.699], [11.28, 5.509, 1.306], [12.641, 6.634, 5.724], [11.863, 1.744, 0.553], [2.283, 0.226, 3.718], [4.559, 0.592, 7.202], [1.904, 6.106, 6.759], [4.144, 10.77, 2.319], [11.743, 2.94, 4.949], [13.275, 2.59, 12.959], [8.685, 8.495, 6.091], [10.105, 8.574, 14.052], [3.67, 0.941, 14.322], [4.818, 3.359, 9.394]]}}, "run_times": ["melt and quench on a learned NEP in LAMMPS, and an anneal on PET-MAD-S 1.6, 6 runs (97 to 103 atoms): 638 to 697 s each on 4 vCPUs (Intel Xeon).", "r²SCAN+rVV10 relaxation in VASP, 6 runs (97 to 103 atoms): 475 to 2,628 s each on 16 vCPUs (AMD EPYC, Intel Xeon).", "r²SCAN response to a field in VASP, with no result: 143 s on 16 vCPUs (AMD EPYC).", "r²SCAN+rVV10 elastic constants in VASP, 6 runs (97 to 103 atoms): 892 to 1,476 s each on 16 vCPUs (AMD EPYC, Intel Xeon).", "HSE06 levels in VASP, 4 runs (97 to 103 atoms): 194 to 997 s each on 16 vCPUs (AMD EPYC, Intel Xeon).", "r²SCAN optical spectrum in VASP, 4 runs (97 to 103 atoms): 585 to 870 s each on 16 vCPUs (AMD EPYC, Intel Xeon).", "r²SCAN response to a field in VASP, 3 runs (97 to 103 atoms): 2,063 to 2,217 s each on 16 vCPUs (AMD EPYC, Intel Xeon).", "r²SCAN+rVV10 force constants in VASP, 3 runs (97 to 103 atoms): 730 to 1,179 s each on 16 vCPUs (AMD EPYC)."]}